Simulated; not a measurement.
{"formula": "Ba2BiSbO6", "space_group": "C2/m", "property": "point defect", "of": {"defect": "O vacancy", "site": ["O", "4i", 0.2692, 0, 0.2141]}, "method": {"name": "DD-RSH-CAM supercell at one k-point, with the atoms held where r²SCAN left them after a search in PBEsol, and corrected for its size", "program": "Our DFT code for the hybrid's energies, with VASP 6.6.1 for the search and the defect's orbitals, our DFT code for the band gap and the permittivities, and pydefect 0.10.1 for the correction", "known_error": "Seven anion vacancies' levels were 0.2 eV from measured ones on average. Those checks against measurement, and any on this hybrid's levels in the notes, took its energies from VASP, and weren't repeated with our DFT code's, which are used here."}, "notes": ["In our tests on nine oxides of Zn, Cd or main-group metals, DD-RSH-CAM's gap was always wider than the measured one, by 0.7 eV on average. So this gap may be too wide, and levels may lie nearer one edge or both than is given.", "The remaining notes are on the crystal's structure and ground state.", "With spin–orbit coupling a gap in r²SCAN is usually too narrow, so it needn't be nearer the real one than the gap without."], "caution": "Some of these results are doubtful; see the notes after them.", "structure": {"cell": {"a": 10.465, "b": 6.041, "c": 6.094, "beta": 125.32}, "sites": [["Ba", "4i", 0.2489, 0, 0.7459], ["Bi", "2a", 0, 0, 0], ["Sb", "2d", 0, 0.5, 0.5], ["O", "4i", 0.2692, 0, 0.2141], ["O", "8j", 0.0294, 0.2666, 0.2999]], "relaxed_in": "r²SCAN", "starting_structure": "a measured one from the Crystallography Open Database"}, "values": {"host_band_gap_eV": 3.48, "stable_charges": [2, 0, -2], "further_charges_may_be_stable": true, "transition_levels": [{"charges": "+2/0", "above_valence_band_eV": 1.9, "below_conduction_band_eV": 1.59}, {"charges": "0/-2", "above_valence_band_eV": 2.9, "below_conduction_band_eV": 0.58}]}, "ground_state": {"method": "r²SCAN", "program": "our DFT code", "energy_above_hull_meV_per_atom": 0, "magnetic_order": "none"}, "notes_on_the_results": {"notes": ["Charges from +2 to −2 were calculated, in a supercell of 60 atoms whose images lie 10.5 Å apart. There, at one mean-value k-point, away from Γ, VASP relaxed 14 defect structures with PBEsol, and then, with r²SCAN, the best at each charge that the defect held. A relaxation stops, often at its first step in the second functional, once it is predicted to gain under 4 meV more in the first or 8 meV in the second, and that gain is counted. One that runs out of steps may have up to 50 meV left. The size correction (after Kumagai and Oba) uses a static permittivity of 28 to 32 by axis. Of two sites it is on the one that is lowest at a charge of +2, by 0.01 eV in PBEsol. Its other charges were started only there, and on another site its levels may differ.", "VASP then ran DD-RSH-CAM on five of the defect's structures and on the perfect cell, with the atoms held. Those are the states that were stable in r²SCAN or might become so, and the hybrid hasn't tested any other charge. The valence-band top is the perfect cell's highest level, moved by r²SCAN's step from its k-point to the true top, and the gap of 3.5 eV is DD-RSH-CAM's by our DFT code. These values leave out spin–orbit coupling, which narrows the ground state's gap by 0.26 eV. DD-RSH-CAM's share of exact exchange falls from 100% at short range to 20% at long range, which is the inverse of the crystal's electronic permittivity, and is half way between at 0.4 Å. Our DFT code then ran each of VASP's DD-RSH-CAM supercells again, with its own PAW files, starting from VASP's spins, and sought no other spin. The hybrid's energies and forces, the potentials for its size corrections and the perfect cell's levels are all our DFT code's. VASP's runs give only the shapes and heights of the defect's orbitals, which decide whether a state counts, and the atoms' shares of the spin.", "As the Fermi level rises through the gap, the defect's charge goes from +2 to 0, then −2. (+2/0) lies 1.90 eV above the valence-band top and 1.59 eV below the conduction-band bottom. It takes more than one electron at once (negative U), and there the charge +1 lies 0.25 eV higher. (0/−2) lies 2.90 eV above the valence-band top and 0.58 eV below the conduction-band bottom. It takes more than one electron at once, but there the charge −1 lies 0.01 eV higher, so near that a negative U isn't shown.", "Counting from the valence-band top, the study from r²SCAN's energies, in HSE06's gap of 2.8 eV, has (+2/0) at 1.46 eV; (0/−1) at 2.68 eV; (−1/−2) at 2.75 eV. That puts (+2/0) 1.35 eV, (0/−1) 0.13 eV and (−1/−2) 0.06 eV below HSE06's conduction-band bottom.", "At a charge of +2, its nearest Sb (at first 2.00 Å away) moves about 0.05 Å outwards, and its nearest Bi (at first 2.32 Å away) moves about 0.05 Å inwards. At a charge of 0, its nearest Sb (at first 2.00 Å away) moves about 0.15 Å inwards, and its nearest Bi (at first 2.32 Å away) moves by under 0.05 Å on average. At a charge of −2, its nearest Sb (at first 2.00 Å away) moves about 0.05 Å inwards, and its nearest Bi (at first 2.32 Å away) moves about 0.25 Å inwards.", "At a charge of 0, DD-RSH-CAM leaves a force of 0.9 eV/Å, net of any in the perfect cell, on an atom, so that state might gain up to some tenths of an eV by relaxing.", "The remaining notes are on the crystal's structure and ground state.", "Without spin–orbit coupling, a wide gap in r²SCAN of an oxide of Bi is typically within about 10% of the measured edge of absorption."]}, "run_times": {"this_property": ["Our DFT code, r²SCAN DFPT permittivity and Born charges with their ground state (10 atoms, 4×4×4 k-mesh, further k-points of its own for the field's response): 17 s on 16 vCPUs (AMD EPYC).", "Our DFT code, RPA@r²SCAN dielectric matrix at one q-point with its ground state (10 atoms, 4 k-points, 656 empty bands, 150 eV screening cutoff): 11 s on 16 vCPUs (AMD EPYC).", "Our DFT code, DD-RSH-CAM single point (10 atoms, 4×4×4 k-mesh): 43 s on 16 vCPUs (AMD EPYC).", "Our DFT code, DD-RSH-CAM's screened stand-in single point with band energies (10 atoms, 4×4×4 k-mesh, bands at 3 k-points): 59 s on 16 vCPUs (AMD EPYC).", "Our DFT code, r²SCAN single point (10 atoms, 4×4×4 k-mesh): 8 s on 4 vCPUs (AMD EPYC).", "Our DFT code, HSE06 single point with band energies (10 atoms, 4×4×4 k-mesh, bands at 3 k-points): 40 s on 16 vCPUs (AMD EPYC).", "Our DFT code, r²SCAN single point with band energies (10 atoms, 5×5×5 k-mesh, bands at 4 k-points): 10 s on 4 vCPUs (AMD EPYC).", "Our DFT code, r²SCAN DFPT Γ-point phonons, permittivity and Born charges with their ground state (10 atoms, 4×4×4 k-mesh, further k-points of its own for the field's response): 22 s on 16 vCPUs (AMD EPYC).", "pydefect, finite-size charge corrections, 23 runs: 2 to 4 s each on 4 vCPUs, summing to 59 s.", "Our DFT code, DD-RSH-CAM single point of a supercell, 6 runs (1 k-point): from 2.5 min (59 atoms) to 4.7 min (60 atoms) on 4 vCPUs (Intel Xeon), summing to 21 min.", "Its runs, timed or not, include those on the perfect crystal, and the semilocal search for the defect's structures."]}}